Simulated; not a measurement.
{"formula": "Ba2Ir2As2N", "space_group": "P-1", "property": "Mössbauer parameters", "of": {"nucleus": "193Ir"}, "method": {"name": "r²SCAN", "program": "dft", "known_error": "These runs use's own PAW data, which differ from the ground state's."}, "notes": ["Spin–orbit coupling is left out, which can move the gradients at and beside Ir. In our tests it moved some heavy elements' by next to nothing, and Bi's in Bi₂Se₃ by over half."], "values": {"sites": {"Ir": {"isomer_shift_mm_per_s": 0.1, "quadrupole_splitting_mm_per_s": -0.72, "Vzz_1e21_V_per_m2": -4.54, "asymmetry": 0.41, "Vzz_axis": "at 19° to its shortest bond (to N)"}}}, "structure": {"cell": {"a": 4.2, "b": 6.381, "c": 6.664, "alpha": 101.56, "beta": 107.45, "gamma": 104.16}, "sites": [["Ba", "2i", 0.2598, 0.8079, 0.677], ["Ir", "2i", 0.0463, 0.2744, 0.9327], ["As", "2i", 0.4756, 0.6236, 0.2287], ["N", "1a", 0, 0, 0]], "relaxed_in": "r²SCAN", "starting_structure": "a calculated one from the Alexandria database"}, "ground_state": {"method": "r²SCAN", "program": "dft", "energy_above_hull_meV_per_atom": 74, "magnetic_order": "none"}, "notes_on_the_results": {"notes": ["The parameters are for atoms at rest. Velocities are for the γ ray of 73 keV. The splitting has the sign of eQVzz, for the ground level's tabulated quadrupole moment Q of +751 mb (Stone, IAEA, INDC(NDS)-0833, 2021).", "By Löwdin's projections in the DFT code, Ir's d orbitals hold 7.85 electrons, and dxy + dx²−y² − (dxz + dyz)/2 − dz² is +0.42, with z along the axis of Vzz. These counts move charge from anions to cations, so they compare only between sites with like neighbours, and to about 0.03 electron. A positive imbalance makes Vzz more positive, but uneven p orbitals, which aren't counted, often outweigh it.", "The isomer shift is against Ir metal, from the density at the nucleus by a straight line that is fitted to the measured shifts of 7 sites. So few sites make the known error itself unsure, and five of them are complex ions, which we calculated in salts of our own choice."]}, "run_times": {"this_property": ["r²SCAN single point with electric field gradients (7 atoms, 2,880 k-points): 1.9 min on 16 vCPUs (Intel Xeon).", "r²SCAN single point with electric field gradients on a coarser k-mesh as a check (7 atoms, 1,350 k-points): 48 s on 16 vCPUs (Intel Xeon).", "r²SCAN single point (7 atoms, 640 k-points): 40 s on 16 vCPUs (AMD EPYC).", "Together these used 53 vCPU-minutes."]}}